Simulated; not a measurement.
{"formula": "C9H10N4O2S", "space_group": "P-1", "property": "refractive index and optical absorption", "method": {"name": "r²SCAN+rVV10 by independent particles, moved to HSE06's gap, without excitons, local fields, phonons or spin–orbit coupling", "program": "dft", "known_error": "In our tests on three crystals of molecules or rare-gas atoms the refractive index was 6 to 9% too high, partly because their relaxed cells are denser than the measured ones."}, "notes": ["Local fields, which are strong in a molecule or a molecular ion, would lower the index most along its bonds, and can halve the birefringence, though they hardly changed a carbonate's.", "The onsets rest on HSE06's gap, which is too narrow in such crystals, and leave out excitons, which lower a real edge and so take back much of that error, or reverse it. In our two tests, that gap lay 0.3 and 0.4 eV above the measured edge of absorption.", "Coordinates of k are in the reciprocal axes of the conventional cell."], "caution": "The crystal's structure or ground state is in some doubt; see the notes after the results.", "values": {"refractive_index_at_long_wavelengths": 2.07, "electronic_permittivity": 4.28, "refractive_index_at_589_nm": 2.65, "refractive_index_at_589_nm_by_polarisation": {"at 52° from a": 1.65, "at 39° from b": 2.18, "at 54° from b": 3.69}, "birefringence_at_long_wavelengths": 0.985, "birefringence_at_589_nm": 2.045, "abbe_number": null, "onset_of_direct_absorption_at_1_per_μm_eV": 2.13, "onset_above_band_gap_eV": 0.03, "onset_of_direct_absorption_at_10_per_μm_eV": 2.32, "direct_absorption_at_589_nm_per_μm": 0, "efficiency_of_an_ideal_solar_cell_0.5_μm_thick_by_direct_absorption_percent": 19.7}, "structure": {"cell": {"a": 7.315, "b": 9.193, "c": 8.997, "alpha": 62.19, "beta": 73.93, "gamma": 68.46}, "sites": [["C", "2i", 0.1312, 0.2269, 0.4784], ["C", "2i", 0.1684, 0.1964, 0.9119], ["C", "2i", 0.1919, 0.4891, 0.8283], ["C", "2i", 0.2067, 0.0247, 0.0169], ["C", "2i", 0.229, 0.3069, 0.9435], ["C", "2i", 0.3063, 0.5942, 0.8287], ["C", "2i", 0.302, 0.9617, 0.1578], ["C", "2i", 0.3296, 0.2383, 0.0841], ["C", "2i", 0.3655, 0.0663, 0.1926], ["H", "2i", 0.0752, 0.8008, 0.612], ["H", "2i", 0.0951, 0.2459, 0.8019], ["H", "2i", 0.1671, 0.9386, 0.9891], ["H", "2i", 0.1843, 0.461, 0.3759], ["H", "2i", 0.3424, 0.6846, 0.7004], ["H", "2i", 0.2215, 0.6676, 0.9053], ["H", "2i", 0.3321, 0.2956, 0.5293], ["H", "2i", 0.3774, 0.32, 0.1123], ["H", "2i", 0.4419, 0.0148, 0.3014], ["H", "2i", 0.4457, 0.5128, 0.879], ["O", "2i", 0.2683, 0.6947, 0.2396], ["O", "2i", 0.4242, 0.7238, 0.3919], ["N", "2i", 0.0148, 0.7122, 0.62], ["N", "2i", 0.0577, 0.547, 0.7305], ["N", "2i", 0.2231, 0.3368, 0.4585], ["N", "2i", 0.3344, 0.7826, 0.2697], ["S", "2i", 0.1881, 0.0202, 0.617]], "relaxed_in": "r²SCAN+rVV10", "starting_structure": "a measured one from the Crystallography Open Database"}, "ground_state": {"method": "r²SCAN+rVV10", "program": "dft", "energy_above_hull_meV_per_atom": 324, "magnetic_order": "none"}, "notes_on_the_results": {"notes": ["Every transition is moved up by 0.69 eV, which makes the least direct gap 2.12 eV, as in HSE06. That is also its band gap, to within 0.02 eV.", "The transition across r²SCAN+rVV10's least direct gap, at the zone-boundary point k = (0, 0.5, 0.5), is forbidden or nearly so: its Kane energy 2|p|²/m is under 0.01 eV. The first transition at that point whose mean Kane energy is 1 eV or more lies 3.01 eV higher.", "Some polarisation reaches 1 per μm at 2.12 eV, and at 2.20 eV all of them do, a spread of 0.08 eV. The first polarisation lies at 42° from b and the last at 48° from c, 89° apart.", "Up to 9 eV, the mean ε₂, smoothed by 0.1 eV, has 6 peaks, of which the lowest in energy and the most prominent are 7.3 at 2.6 eV, 2.3 at 4.2 eV, 3.0 at 5.3 eV and 2.9 at 6.0 eV.", "The mean index rises by 0.5941 from 656 to 486 nm, for an Abbe number of 2.8, which doesn't count, since the crystal absorbs at or near those wavelengths.", "Sunlight (AM1.5G) offers 12.5 mA/cm² above the band gap of 2.10 eV, of which a film 500 nm thick on a mirror, with no reflection at its front, absorbs 11.9. With only the radiative loss of a perfect absorber with that gap, a film's efficiency would be 19.7%.", "The remaining notes are on the crystal's structure and ground state.", "Its volume ends 8% smaller than in the measured structure from which it began. The calculation leaves out thermal and zero-point expansion.", "In our tests on crystals of molecules, so narrow a gap in r²SCAN+rVV10 was typically 25 to 40% narrower than HSE06's, which may itself be too narrow."]}, "run_times": {"this_property": ["HSE06 single point with band energies (52 atoms, 36 k-points, bands at 7 k-points): 32 s on 32 vCPUs (Intel Xeon).", "r²SCAN+rVV10 single point with independent-particle optics (52 atoms, 36 k-points, 206 bands, k·p interpolation between the k-points): 33 s on 16 vCPUs (AMD EPYC).", "r²SCAN+rVV10 single point with independent-particle optics (52 atoms, 36 k-points, 1 k-point for the optics, 62 empty bands): 27 s on 16 vCPUs (AMD EPYC).", "Together these used 33 vCPU-minutes."]}}